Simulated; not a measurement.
{"formula": "Li2MoSiN4", "space_group": "I-4", "property": "refractive index and optical absorption", "method": {"name": "r²SCAN by independent particles, moved to HSE06's gap, without excitons, local fields, phonons or spin–orbit coupling", "program": "our DFT code", "known_error": "In our tests on 54 crystals with direct gaps over 1.2 eV, it missed the refractive index measured below the gap by 3% on average, while Abbe numbers were about a quarter too high, and absorption near the edge was often only half the measured."}, "notes": ["The onsets share the error of HSE06's gap. In our tests on 150 semiconductors to which it gave 1 to 4 eV, HSE06 missed the measured gap by 0.3 eV on average, and was up to about 1 eV too narrow in ionic ones.", "Coordinates of k are in the reciprocal axes of the conventional cell.", "The remaining notes are on the crystal's structure and ground state.", "The gap in r²SCAN is typically 20 to 30% too narrow, by our tests."], "values": {"refractive_index_at_long_wavelengths": 2.37, "electronic_permittivity": 5.63, "refractive_index_at_589_nm": 2.49, "refractive_index_at_589_nm_by_polarisation": {"across c": 2.46, "along c": 2.54}, "birefringence_at_long_wavelengths": 0.078, "birefringence_at_589_nm": 0.085, "abbe_number": 16, "onset_of_direct_absorption_at_1_per_μm_eV": 3.55, "onset_above_band_gap_eV": 0.42, "onset_of_direct_absorption_at_10_per_μm_eV": 4.1, "direct_absorption_at_589_nm_per_μm": 0, "efficiency_of_an_ideal_solar_cell_0.5_μm_thick_by_direct_absorption_percent": 1.2}, "structure": {"cell": {"a": 4.649, "c": 8.36}, "sites": [["Li", "2a", 0, 0, 0], ["Li", "2c", 0, 0.5, 0.25], ["Mo", "2b", 0, 0, 0.5], ["Si", "2d", 0, 0.5, 0.75], ["N", "8g", 0.1894, 0.2629, 0.6285]], "relaxed_in": "r²SCAN", "starting_structure": "a calculated one from the Alexandria database"}, "ground_state": {"method": "r²SCAN", "program": "our DFT code", "energy_above_hull_meV_per_atom": 70, "magnetic_order": "none"}, "repeats": [{"of": "an absorption spectrum", "report": ["Optical spectrum by independent particles, in VASP with r²SCAN, on the structure that r²SCAN relaxed in our DFT code, without excitons, local fields, phonons or spin–orbit coupling. It takes from our DFT code what the highest bands add to ε₁. VASP's own direct gap at our DFT code's k-point is 2.39 eV, against 2.40 in our DFT code. VASP's spectrum is moved to the first run's gaps in HSE06, which weren't repeated here.", "It gives: Kane energy of the transition across the least direct gap, 0.00 eV; photon energy at which absorption reaches 1 per μm, 3.57 eV; height of the onset of absorption above the band gap, 0.44 eV; absorption coefficient at 589 nm, 0.00 per μm; spread of the onset of absorption between polarisations, 0.05 eV; refractive index at 589 nm, 2.49; birefringence at 589 nm, 0.084; electronic permittivity by independent particles, 5.65; Abbe number, 16.2; long-wave birefringence by independent particles, 0.077; limiting solar efficiency of a film 500 nm thick, 1.2%."]}], "notes_on_the_results": {"notes": ["Every transition is moved up by 0.84 eV, which makes the least direct gap 3.24 eV, as in HSE06. The band gap in HSE06 is 3.13 eV, and without phonons nothing is absorbed between the two.", "The transition across r²SCAN's least direct gap, at the zone-boundary point k = (0, 0, 1), is forbidden or nearly so: its Kane energy 2|p|²/m is under 0.01 eV. The first transition at that point whose mean Kane energy is 1 eV or more lies 1.17 eV higher.", "Direct absorption that is under 1 per μm, but can still matter in a thick piece, begins at the least direct gap of 3.24 eV.", "The polarisations' onsets lie close together: their spread, from where one reaches 1 per μm to where all do, is 0.06 eV.", "Up to 10 eV, the mean ε₂, smoothed by 0.1 eV, has peaks of 8.3 at 5.1 eV, 7.6 at 7.2 eV and 5.3 at 8.4 eV.", "Sunlight (AM1.5G) offers 1.2 mA/cm² above the band gap of 3.13 eV, of which a film 500 nm thick on a mirror, with no reflection at its front, absorbs 0.5 by direct transitions. With only the radiative loss of a perfect absorber with that gap, a film's efficiency would be 1.2%."]}, "run_times": {"this_property": ["Our DFT code, HSE06 single point with band energies (8 atoms, 5×5×5 k-mesh, bands at 3 k-points): 16 s on 16 vCPUs (Intel Xeon).", "Our DFT code, r²SCAN single point with independent-particle optics (8 atoms, 6×6×6 k-mesh, 49 bands, k·p interpolation between the k-points): 43 s on 4 vCPUs (Intel Xeon).", "Our DFT code, r²SCAN single point with independent-particle optics (8 atoms, 6×6×6 k-mesh, 1 k-point for the optics, 17 empty bands): 18 s on 4 vCPUs (Intel Xeon).", "Together these used 8.3 vCPU-minutes."]}}